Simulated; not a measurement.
{"formula": "Np2OF8", "space_group": "Immm", "property": "effective masses", "method": {"name": "r²SCAN+rVV10 without spin–orbit coupling or phonons, as the bare bands' conductivity masses, averaged over each edge's carriers at 300 K", "program": "The DFT code and BoltzTraP2 26.3.1"}, "notes": ["A carrier's mass is the harmonic mean over directions.", "The distance to the next band is the least at one k-point, among the states within 0.1 eV of the edge.", "The masses are averaged over magnetic domains.", "The moments are held in their order, which a real crystal may have lost at 300 K. Another order, even of nearly the same energy, can halve or double a heavy mass.", "Values are capped at 50 mₑ. A heavier mass is only rough, and the interpolation's noise can make it far too light.", "In reality an actinide's 5f bands are much changed by spin–orbit coupling and by correlation, which are left out, so the figures for any edge that is made of them are only a rough guide.", "The remaining notes are on the crystal's structure and ground state.", "A partly filled 5f shell has several states in r²SCAN, and a calculation can end in one that is up to 0.1 eV per atom above the lowest, with another gap and another ranking of the magnetic orders.", "The ground state's moments on neptunium are the spins alone, without the orbital moments that spin–orbit coupling brings. The real moments on neptunium, and their order, may be quite different, or they may vanish.", "r²SCAN puts the filled 5f levels of neptunium too high and the empty ones too low, so the real gap may be much wider than r²SCAN's, as it was by 1.5 to 2 eV in our tests of three dioxides.", "With spin–orbit coupling a gap in r²SCAN+rVV10 is usually too narrow, so it needn't be nearer the real one than the gap without.", "r²SCAN+rVV10 can choose the wrong magnetic order, or give one to a crystal that really has none."], "caution": "Some of these results are doubtful; see the notes after them.", "values": {"electron_mass_mₑ": "over 50", "electron_masses_by_direction_mₑ": {"along a": 47, "along c": "over 50", "along b": "over 50"}, "electron_density_of_states_mass_mₑ": 23, "effective_density_of_conduction_states_at_300_K_per_cm3": 2.8e+21, "distance_to_the_next_conduction_band_of_its_spin_eV": 0.0, "hole_mass_mₑ": 15, "hole_masses_by_direction_mₑ": {"along a": 4.9, "along c": "over 50", "along b": "over 50"}, "hole_density_of_states_mass_mₑ": 18, "effective_density_of_valence_states_at_300_K_per_cm3": 2e+21, "distance_to_the_next_valence_band_of_its_spin_eV": 0.0}, "structure": {"cell": {"a": 4.432, "b": 7.643, "c": 11.267}, "sites": [["Np", "4i", 0, 0, 0.1805], ["O", "2a", 0, 0, 0], ["F", "4i", 0, 0, 0.3566], ["F", "4j", 0.5, 0, 0.1482], ["F", "8l", 0, 0.2664, 0.175]], "relaxed_in": "r²SCAN+rVV10", "starting_structure": "a calculated one from the Alexandria database"}, "ground_state": {"method": "r²SCAN+rVV10", "program": "dft", "energy_above_hull_meV_per_atom": 127, "magnetic_order": "antiferromagnetic"}, "notes_on_the_results": {"notes": ["Electrons: 47.1 mₑ along a, 400 along c and 850 along b, with a harmonic mean of 120. Their density-of-states mass, with all bands and valleys, is 23.2 mₑ. At the edge's own wavevector, the next band of its spin lies 0.03 eV higher. Among the states within 0.1 eV of the edge, that vertical distance falls to zero.", "Holes: 4.92 mₑ along a, 3900 along c and 5300 along b, with a harmonic mean of 14.7. Their density-of-states mass, with all bands and valleys, is 18.3 mₑ. Two bands of one spin meet at the edge, to within 5 meV.", "The gap of these bands, 1.31 eV, is well under HSE06's, 3.57, so their edges may be other states than the real ones, or have other shapes.", "The magnetic cell is twice as large as the crystal's primitive cell. That folds the bands, so the next band can be the same one, brought from another wavevector.", "The remaining notes are on the crystal's structure and ground state.", "In its magnetic order, a distortion strains the crystal by up to 0.4% and shifts atoms by up to 0.07 Å, which is averaged out in the structure that is given."], "on_the_method": {"known_error": "We have no test on magnets or on bands as narrow as its electrons' and holes', whose masses depend strongly on the functional, and whose real carriers often hop as small polarons."}}, "run_times": {"this_property": ["r²SCAN+rVV10 single point with band energies, 6 runs (22 atoms, 160 k-points, spin-polarised): from 88 s (bands at 43 k-points) to 3.2 min (bands at 320 k-points) on 16 vCPUs (Intel Xeon), summing to 13 min.", "BoltzTraP2, band interpolation and Boltzmann transport (22 atoms, 22 bands, 136 irreducible k-points): 8 s on 4 vCPUs (AMD EPYC).", "Together these used 3.5 vCPU-hours."]}}